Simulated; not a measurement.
{"formula": "Sc10Sn3Sb3", "space_group": "P-62m", "property": "magnetic moments under pressure", "method": {"name": "r²SCAN, from cells of slightly less and more volume with the shape and atoms relaxed, at 0 K", "program": "dft", "known_error": "In our tests of r²SCAN on three strongly magnetic metals, the net moment's fall with pressure was within 12% of the measured one in two of them, but three times too small in YFe₂, and in 29 crystals whose d ln m/d ln V was 1 or more, another meta-GGA found no magnetic order in half, and typically differed by a factor of two in the rest."}, "notes": ["The values leave out spin–orbit coupling."], "caution": "The crystal's structure or ground state is in some doubt; see the notes after the results.", "structure": {"cell": {"a": 8.441, "c": 5.992}, "sites": [["Sc", "3f", 0.2404, 0, 0], ["Sc", "3g", 0.759, 0, 0.5], ["Sc", "4h", "1/3", "2/3", 0.25], ["Sn", "3f", 0.6097, 0, 0], ["Sb", "3g", 0.3898, 0, 0.5]], "relaxed_in": "r²SCAN", "starting_structure": "a calculated one from the Alexandria database"}, "values": {"log_moment_slope_with_log_volume": 1.04, "hydrostatic_bulk_modulus_GPa": 78.0}, "ground_state": {"method": "r²SCAN", "program": "dft", "energy_above_hull_meV_per_atom": 2, "magnetic_order": "antiferromagnetic"}, "notes_on_the_results": {"notes": ["With 2% less and more volume (steps of 0.02 in ln V), and the shape and atoms relaxed, in the same magnetic order, the pressure changes by +1.63 and −1.50 GPa, which is a bulk modulus of 78.0 GPa. Each 1% of volume changes a by 0.29% and c by 0.42%.", "The integral of the spin density's size, which is 0.09 μB per atom, changes by −1.94% when squeezed and by +2.23% when stretched, so d ln m/d ln V is 1.04.", "The remaining notes are on the crystal's structure and ground state.", "DFT often gives a metal weak moments that the real one lacks, so this one's may not be real."]}, "run_times": {"this_property": ["r²SCAN relaxation in a fixed cell (16 atoms, 324 k-points, spin-polarised, 4 steps): 8 s on one H100 GPU.", "r²SCAN relaxation in a fixed cell, 4 runs (16 atoms, 324 k-points, spin-polarised): from 42 s (2 steps) to 6.2 min (3 steps) on 16 vCPUs, summing to 11 min.", "Together these used 3.0 vCPU-hours and 8 s of an H100."]}}